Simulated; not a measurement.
{"formula": "BiGaV2O8", "space_group": "P-3m1", "property": "spin–orbit splittings at the band edges", "method": {"name": "r²SCAN with spin–orbit coupling", "program": "dft", "known_error": "In our tests on 11 semiconductors with no atom heavier than tellurium, r²SCAN's split-off energies were typically 5% under the measured ones (in Carrier and Wei, arXiv:cond-mat/0403409), while its gaps are usually too narrow, and its spin splittings have had only one test against measurement (Sakano et al., arXiv:1205.3005)."}, "notes": ["The bands, and so the gap, were made self-consistent with spin–orbit coupling, with no atom moved.", "The crystal has an inversion, which with time reversal keeps every level twofold, so no band's spins are split.", "The remaining notes are on the crystal's structure and ground state.", "With spin–orbit coupling a gap in r²SCAN is usually too narrow, so it needn't be nearer the real one than the gap without."], "structure": {"cell": {"a": 5.525, "c": 6.265}, "sites": [["Bi", "1a", 0, 0, 0], ["Ga", "1b", 0, 0, 0.5], ["V", "2d", "1/3", "2/3", 0.2249], ["O", "2d", "1/3", "2/3", 0.9656], ["O", "6i", 0.1581, 0.8419, 0.3005]], "relaxed_in": "r²SCAN", "starting_structure": "a calculated one from the Alexandria database"}, "values": {"r²SCAN_gap_without_the_coupling_eV": 3.03, "r²SCAN_gap_with_the_coupling_eV": 2.48, "valence_top_at": "H", "conduction_bottom_at": "A", "valence_spin_splitting_meV": 0, "valence_spin_splitting_coefficient_α_eV_Å": 0, "conduction_spin_splitting_meV": 0, "conduction_spin_splitting_coefficient_α_eV_Å": 0}, "ground_state": {"method": "r²SCAN", "program": "dft", "energy_above_hull_meV_per_atom": 78, "magnetic_order": "none"}, "notes_on_the_results": {"notes": ["Without the coupling, neither edge is a threefold level that lies clear of the other bands, so no split-off energy is given.", "The remaining notes are on the crystal's structure and ground state.", "Without spin–orbit coupling, a wide gap in r²SCAN of an oxide of Bi is typically within about 10% of the measured edge of absorption."]}, "run_times": {"this_property": ["r²SCAN+SOC single point with band energies (12 atoms, 4×4×4 k-mesh, with a search for the band edges over many further k-points): 10 s on 16 vCPUs (AMD EPYC)."]}}